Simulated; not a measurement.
{"formula": "V4O7", "space_group": "P-1", "property": "sound speeds, the Debye temperature, and rough estimates of the thermal conductivity", "method": {"name": "Christoffel's equation for sound, starting from the crystal as relaxed in r²SCAN", "program": "dft", "run_in": "r²SCAN", "by_quantity": ["Debye temperature, longitudinal speed of sound, transverse speed of sound: r²SCAN, from the elastic constants"], "in_general": "The elastic constants, from strained cells in the ground state's own method, give the speeds and the Debye temperature. Cahill's model gives the conductivity of a glass, and Slack's formula a rough one for the crystal, with no scattering calculated and the anharmonicity guessed from Poisson's ratio. In our test on 51 measured crystals, with r²SCAN's elastic constants, Slack's was typically off by a factor of 2.6, either way. The ground state's own program gives the stresses. Our own scripts fit the elastic constants to them, and apply the published formulas.", "caveats": ["The ground state's runs didn't search the filling of the open d or f shell, so a state of lower energy, perhaps with a gap, may have been missed."]}, "caution": "Some of these results are doubtful; see the notes after them.", "structure": {"cell": {"a": 5.543, "b": 6.769, "c": 6.972, "alpha": 64.39, "beta": 70.29, "gamma": 75.18}, "sites": [["V", "2i", 0.191, 0.0973, 0.2554], ["V", "2i", 0.1852, 0.0934, 0.7586], ["V", "2i", 0.2816, 0.6263, 0.5871], ["V", "2i", 0.2856, 0.6232, 0.0848], ["O", "2i", 0.0247, 0.1719, 0.0203], ["O", "2i", 0.083, 0.3872, 0.2572], ["O", "2i", 0.1736, 0.776, 0.2975], ["O", "2i", 0.204, 0.9459, 0.5649], ["O", "2i", 0.3534, 0.3322, 0.5921], ["O", "2i", 0.402, 0.5329, 0.8384], ["O", "2i", 0.4748, 0.8958, 0.8619]], "relaxed_in": "r²SCAN", "starting_structure": "a measured one from the Crystallography Open Database"}, "values": {"longitudinal_sound_speed_of_a_polycrystal_in_km/s": 8.36, "shear_sound_speed_of_a_polycrystal_in_km/s": 4.31, "Debye_mean_of_the_sound_speeds_in_km/s": 4.8, "highest_sound_speed_in_any_direction_in_km/s": 8.82, "lowest_sound_speed_in_any_direction_in_km/s": 3.59, "acoustic_impedance_of_a_polycrystal_in_MRayl": 39.8, "Debye_temperature_from_the_elastic_constants_in_K": 663, "least_lattice_thermal_conductivity_at_300_K_by_Cahill's_model_in_W/(m_K)": 1.48, "lattice_thermal_conductivity_at_300_K_by_Slack's_formula_in_W/(m_K)": null}, "notes_on_the_results": {"notes": ["Sound, from the elastic constants by the DFT code's r²SCAN: in a polycrystal 8.36 km/s lengthwise and 4.31 in shear, from a bulk modulus of 215 GPa, a shear modulus of 88.3 GPa and a density of 4.76 g/cm³. Its acoustic impedance is 39.8 MRayl.", "The three waves' speeds in km/s are 7.81, 4.85 and 4.28 along a; 8.38, 4.44 and 4.19 along b; 8.69, 4.46 and 3.76 along c. Over all directions they range from 3.59 to 8.82.", "Debye temperature: 663 K, from a mean speed of 4.80 km/s, which is over the single crystal's directions and weights the slowest waves most.", "Cahill's model gives 1.48 W/(m K) at 300 K for the conductivity that its lattice would have as a glass, which is roughly the least that it could have.", "In r²SCAN it is a metal, whose electrons carry and scatter heat, so Slack's estimate is left out.", "A strain moves atoms by up to 0.07 Å, so a constant may depend on the strain's size."]}, "run_times": {"this_calculation": ["r²SCAN relaxation in a fixed cell for the elastic constants, 13 runs (22 atoms, 576 k-points, spin-polarised): from 9.4 min (7 steps) to 29 min (12 steps) on 16 vCPUs, summing to 4.0 h.", "r²SCAN single point for the elastic constants (22 atoms, 576 k-points, spin-polarised): 1.7 min on 16 vCPUs (AMD EPYC).", "Together these used 65 vCPU-hours."]}}